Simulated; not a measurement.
{"compound": "C12H28GeN2O2Se", "formula": "C12H28GeN2O2Se", "g_per_mol": 384.0, "smiles": "CC1(C)C[N+](C)(C)[Ge-]2([Se-])([O]1)[O]C(C)(C)C[N+]2(C)C", "crystal": "The start is a measured structure (at 296 K, Kim et al., 2017, doi:10.1021/acs.inorgchem.6b02697; COD 4345598). As it's used here, it's in P2_1/c and is made of molecules, with 4 C12H28GeN2O2Se in a primitive cell.", "method": "Plane-wave PAW DFT in VASP 6.6.1, at 520 eV, without spin–orbit coupling. rev-vdW-DF2 relaxed the crystal, with its cell and in its starting symmetry unless a mode at Γ proved clearly unstable, and the free molecule. r²SCAN-D4, r²SCAN+rVV10 and, in all but the dearest crystals, PBE0-D4 are single points on those structures. The compound is taken to stay this crystal and to evaporate whole: melting, other crystal forms, the loss of a ligand and decomposition weren't calculated, so a value doesn't show that it can be sublimed. Each molecule is in a cube that keeps it over 9 Å from its images, with a dipole correction. The crystal's k-mesh is 2×2×1 for its energies, in a primitive cell of 7.8×11.9×18.3 Å, and repeats over at least 10.5 Å for its relaxation. PBE0's exact exchange is cut off at 7 Å in both phases. No larger or smaller molecule was tried in the vapour. Its vibrations weren't calculated, so it has no vapour pressure, and the crystal's stability is untested.", "known_errors": ["In a check against measurements, rev-vdW-DF2 met our marks for enthalpies and temperatures, but missed our mark for changes between like compounds. They're mostly halides, carbonyls, cyclopentadienyls and β-diketonates, with no amide or alkoxide. Some vibrations, single points and gases' shapes were redone after its first scores.", "On 69 measured crystals the enthalpy's mean error was 13% in rev-vdW-DF2, 13% in r²SCAN-D4, 19% in r²SCAN+rVV10 and 11% in PBE0-D4, with biases of +8%, +3%, +17% and +3%. Part of that is the measurements', as two of one compound differ by 13% on average, in the 39 that have several. In rev-vdW-DF2 the change between 92 like pairs was off by 14 kJ/mol (81% of its mean size), with the right sign in 40 of the 53 changes of 10 kJ/mol or more.", "On 29, the kelvins at which a measured pressure is reached were off by 8%, 12%, 8% and 12%, in that order of methods, and the pressures by a mean 1.0, 1.6, 1.0 and 1.7 powers of ten. For the 16 metal-organics, hypothetical packings included, log10 of the calculated pressure over the measured one averaged +1.2, +1.9, +0.1 and +2.4, and 9 M(acac)3's entropies of sublimation were 12 to 20% too high, which r²SCAN+rVV10's high enthalpies offset.", "Hypothetical packings were off by 24% in 25 enthalpies and 15% in 6 temperatures, in rev-vdW-DF2. The worst temperature, ZrBr4's, was off by -44%.", "A second DFT program, our DFT code, repeated 44 early crystals' static energies on the same structures. It differed by a mean 1.5% in r²SCAN+rVV10, but was always lower in rev-vdW-DF2: by 4 to 7% for compounds with carbon, and by up to 18% for halides.", "In small crystals, 680 eV (six tested) or finer grids (five) moved the static energies by 0.6% at most. Another 3 Å on the least vacuum and the mesh's least repeat (eleven) moved them by up to 0.3%, or 2% in SbI3. A larger cell for the vibrations moved six crystals' entropies by up to 1.6%, and their lowest optical modes by up to 7%, but in 39 whose first cell had forces of over 0.04 eV/Å it moved the entropy by up to 6%, and in 17 of those a low mode by 10 to 58%. ", "For a random 30 early molecules of over 35 atoms, a longer search of the gas's shapes, from another seed, gained at most 0.6 kJ/mol (0.3% of the static energy). "], "spin": {"net_unpaired_electrons": "0", "about": "No other spin of the crystal's own molecule was calculated."}, "sublimation": [{"change": "C12H28GeN2O2Se, crystal → C12H28GeN2O2Se, gas", "static_energy_kJ_per_mol": {"rev-vdW-DF2": 121.0, "r²SCAN-D4": 108.1, "r²SCAN+rVV10": 123.9, "PBE0-D4": 106.5, "range": "17.4 kJ/mol, 15% of their mean size"}, "enthalpy_at_298_K_kJ_per_mol_guessed_as_2RT_less": {"rev-vdW-DF2": 116.1, "r²SCAN-D4": 103.2, "r²SCAN+rVV10": 118.9, "PBE0-D4": 101.5, "range": "17.4 kJ/mol, 16% of their mean size"}}], "parts_of_the_first_static_energy_kJ_per_mol": {"parting_the_rigid_molecules_in_rev-vdW-DF2": 124.3, "their_relaxing_in_the_gas_in_rev-vdW-DF2": -3.3, "the_D4_term_of_r²SCAN-D4": 65.4, "the_D4_term_of_PBE0-D4": 102.7}, "in_rev-vdW-DF2": {"mean_bonds_Å": {"measured": {"Ge–Se": 2.237, "Ge–O": 1.802, "Ge–N": 2.158}, "relaxed_crystal": {"Ge–Se": 2.276, "Ge–O": 1.84, "Ge–N": 2.182}, "gas": {"Ge–Se": 2.25, "Ge–O": 1.839, "Ge–N": 2.215}}, "crystal": {"density_g_per_cm3": 1.545, "short_contacts_between_molecules_Å": {"H···H": 2.2, "Se···H": 2.82, "C···H": 2.95}, "space_group": "P2_1/c", "hall_symbol": "-P 2ybc", "cell_Å_and_degrees": [7.829, 18.267, 12.483, 90.0, 112.347, 90.0], "fractional_sites": "Se 0.9806 0.8469 0.9148; Ge 0.7972 0.8864 0.7347; O 0.8560 0.9681 0.6698; O 0.5814 0.8397 0.6457; N 0.6213 0.9684 0.7718; N 0.8980 0.8231 0.6245; C 0.0773 0.0457 0.8130; C 0.8084 0.0978 0.6485; C 0.5650 0.7138 0.7019; C 0.4648 0.7497 0.4937; C 0.8739 0.0347 0.7351; C 0.6039 0.7648 0.6163; C 0.4630 0.9882 0.6649; C 0.5553 0.9458 0.8629; C 0.1008 0.8147 0.6701; C 0.8348 0.8549 0.5064; C 0.7574 0.0286 0.8125; C 0.8067 0.7523 0.6265; H 0.1294 0.9968 0.8674; H 0.0940 0.0935 0.8701; H 0.1589 0.0543 0.7590; H 0.8904 0.0991 0.5938; H 0.8275 0.1505 0.6948; H 0.6620 0.0930 0.5913; H 0.4191 0.7180 0.6914; H 0.6533 0.7294 0.7910; H 0.5941 0.6564 0.6869; H 0.3238 0.7620 0.4877; H 0.4690 0.6912 0.4727; H 0.4931 0.7820 0.4280; H 0.3663 0.9420 0.6387; H 0.3929 0.0372 0.6806; H 0.5116 0.9994 0.5950; H 0.4871 0.9920 0.8878; H 0.6740 0.9263 0.9381; H 0.4557 0.9008 0.8296; H 0.1484 0.7940 0.7594; H 0.1628 0.8688 0.6708; H 0.1406 0.7773 0.6141; H 0.9070 0.9071 0.5111; H 0.8653 0.8162 0.4481; H 0.6860 0.8658 0.4751; H 0.8485 0.0156 0.9022; H 0.6870 0.0809 0.8139; H 0.8872 0.7273 0.7111; H 0.8124 0.7162 0.5569"}, "gas": {"C12H28GeN2O2Se": {"search": "The learned potential OrbMol-v2 relaxed 16 shaken starts, with any groups turned, and no other isomer tried. DFT relaxed the shape that it has in the crystal's start, and the potential's lowest. They ended within 0.3 kJ/mol.", "dipole_D": 4.62, "structure_Å": "Se -1.016 -1.818 0.861; Ge -0.002 -0.003 0.001; O 0.932 -0.016 -1.583; O -0.019 1.649 0.810; N 2.073 -0.168 0.760; N -1.614 0.989 -1.149; C 1.605 -2.241 -2.260; C 3.121 -0.261 -2.513; C -1.804 1.885 2.429; C -1.175 3.742 0.865; C 2.051 -0.915 -1.635; C -1.319 2.224 1.015; C 2.790 1.117 0.624; C 2.135 -0.644 2.154; C -2.477 0.032 -1.865; C -1.058 1.982 -2.092; C 2.568 -1.191 -0.184; C -2.327 1.623 -0.021; H 0.775 -2.669 -1.677; H 2.436 -2.966 -2.283; H 1.266 -2.071 -3.294; H 2.698 -0.048 -3.506; H 3.982 -0.937 -2.641; H 3.485 0.684 -2.086; H -1.123 2.327 3.172; H -1.824 0.793 2.565; H -2.817 2.285 2.605; H -0.427 4.110 1.583; H -2.134 4.242 1.076; H -0.851 4.027 -0.145; H 2.403 1.818 1.372; H 3.875 0.962 0.774; H 2.609 1.537 -0.371; H 3.181 -0.845 2.450; H 1.525 -1.552 2.246; H 1.713 0.132 2.808; H -2.808 -0.742 -1.159; H -1.888 -0.444 -2.660; H -3.346 0.550 -2.310; H -0.575 1.450 -2.919; H -1.865 2.632 -2.476; H -0.301 2.590 -1.583; H 2.167 -2.154 0.166; H 3.674 -1.237 -0.158; H -2.910 0.826 0.463; H -3.025 2.398 -0.391"}}}, "run_times": ["r²SCAN single point on a molecule, to choose its spin, in VASP (46 atoms): 69 s on 16 vCPUs (AMD EPYC).", "rev-vdW-DF2 relaxation of a crystal and its cell in VASP (184 atoms): 1,226 s on 16 vCPUs (AMD EPYC).", "single points on a crystal, up to r²SCAN+rVV10, in VASP (184 atoms): 823 s on 16 vCPUs (AMD EPYC).", "single points on a crystal, up to PBE0, in VASP (184 atoms): 6,137 s on 32 vCPUs (AMD EPYC).", "rev-vdW-DF2 single point on a molecule in its crystal's shape, in VASP (46 atoms): 174 s on 16 vCPUs (Intel Xeon).", "a search of a molecule's shapes, with the learned potential OrbMol-v2 (46 atoms): 59 s on 8 vCPUs (AMD EPYC).", "rev-vdW-DF2 relaxation of a molecule in VASP, 2 runs (46 atoms): 373 to 552 s each on 16 vCPUs (AMD EPYC).", "single points on a molecule, up to r²SCAN+rVV10, in VASP (46 atoms): 664 s on 16 vCPUs (AMD EPYC).", "single points on a molecule, up to PBE0, in VASP (46 atoms): 176 s on 16 vCPUs (Intel Xeon)."]}